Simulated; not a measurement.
{"material": "amorphous SiO₂/largely crystalline HfO₂ with an oxide layer of 50% Al and 50% Mg, at 3.6×10¹⁴ cations/cm²", "family": "thinner and thicker dipole layers between amorphous silica and largely crystalline hafnia", "design": {"dopant": "Mg", "codopant": "Al", "share": 50, "cations": 4}, "added_cations_1e14_per_cm2": {"Al": 1.81, "Mg": 1.81}, "method": "Learned potentials made this structure. NEP89 quenched the two films, and PET-MAD relaxed them, and then, with every mass set to 25 u, melted the middle of the stack at 5000 K, held it at 3200 K for 4.5 ps, cooled it to 1400 K in 9 ps and then to 100 K, and relaxed it. r²SCAN at 500 eV (PAW, Γ point, dipole correction) then relaxed it for up to 12 steps, towards 0.12 eV/Å. Atoms tagged 0 stayed where the potentials put them, and those tagged 2 moved as one body. The undoped stacks' and crystalline oxides' values were calculated beforehand in the DFT code, with the same PAW files. A threshold shift is the vacuum step of a blank, which is the same stack with a layer of HfO₂, less this stack's. The blank's layer has as many cations as this one. What HSE06 adds to the blank is taken from a blank with eight. No cell was tested for whether bonds still join the silica to the hafnia.", "check_against_measurements": "At this dose the method failed its check. With La, Al and Y, mean shifts from the blank were 0.165 V off, where predicting no shift gives 0.166, though the three came out in the measured order. From the stack with no layer, which wasn't the check's zero, they were 0.05 V off. The measured values were interpolated or scaled from other doses, and the other elements and quantities are unchecked at this one. Measured with Al alone, in other stacks: +40 mV for each 10¹⁴/cm² (Suarez-Segovia et al., IEEE Electron Device Letters), and +0.12 V for 0.56 nm of its oxide (Zheng et al., IEEE Transactions on Electron Devices, 2022). Measured with Mg alone, in other stacks: −0.2 V (Ritzenthaler et al., ICICDT 2015) and −0.5 V (Sato et al., VLSI Symposium 2008), both at unknown doses.", "limits": "There is no silicon channel, gate metal or fixed charge, and the layer was put at the interface by hand. The potentials have no explicit long-range electrostatics. PET-MAD's energies favour large dipoles more than r²SCAN's do, so it probably exaggerates differences between layers. The slab's free faces can set its gap. The melt's height is fixed by an assumed volume for each oxide, which the added thickness mostly repeats.", "note": "This is one small glass. Its step scatters from glass to glass by 0.6 to 1.2 V, depending on the layer, so only the mean of many is a prediction. A state's shares are as the DFT code divides it among the atoms, and another division would give other shares.", "zero_of_the_shifts": "The blank only adds HfO₂ to HfO₂, which should shift nothing, yet its vacuum step lies 0.21 ± 0.05 V from that of the stack with no layer, for an unknown cause. So the zero of these shifts is unsure by about that much, and those from the blank were mostly more negative than the measured ones. This layer's mean shift is negative from the blank and positive from the stack with no layer, so the calculation doesn't show which way it moves a threshold.", "threshold_shift_of_all_cells_V": {"mean": -0.054, "standard_error": 0.075, "cells": 126, "mean_from_the_stack_with_no_layer": 0.156}, "r2SCAN": {"vacuum_step_hafnia_less_silica_eV": -1.492, "slab_gap_eV": 3.667, "highest_filled_state_shares": {"Si": 0.03, "O": 0.94, "Hf": 0.02, "Mg": 0.02, "Al": 0.0}, "lowest_empty_state_shares": {"Si": 0.0, "O": 0.43, "Hf": 0.56, "Mg": 0.01, "Al": 0.0}, "threshold_shift_V": 0.89, "largest_force_left_eV_per_angstrom": 0.106, "dopants": {"Al": {"effective_coordination_number": 4.03, "oxygen_bond_angstrom": 1.843, "share_of_its_oxygens_on_Si": 0.44, "share_of_its_oxygens_on_Hf": 0.67}, "Mg": {"effective_coordination_number": 3.58, "oxygen_bond_angstrom": 1.99, "share_of_its_oxygens_on_Si": 0.43, "share_of_its_oxygens_on_Hf": 0.71}}, "Si_O_Si_bridges": 44, "oxygens_on_one_Si": 8, "O_O_bonds": 0}, "structure_from_the_learned_potentials": {"cell_angstrom": [10.5, 10.5, 27.0], "elements": "Si Si O O O O O Si O O Si O O O Si O O O Si O O Si Si O O O O Si O O O O Si O Si O Si O Si O O O O O Si O Si Si Si O O Si Si O O O O O O Si O O O O O Si O Si Si O Si O O O O Hf O Hf Hf Hf O O O O O O Hf Hf Hf O O O Hf Hf Hf O O O O O Hf O O O O Hf Hf O O Hf O Hf O O O Hf Hf O O O Hf Hf O O Hf O Hf Hf O Hf O Hf O O O O O O O O O O O O O Mg Al O Al O Mg O O", "tags": "000111010100000011001001000110110001111011011111100000000101101100010110222122122112112112122112112122221111222212121212121111222122111111112222111111111", "positions_angstrom": [[7.484, 8.54, 6.059], [7.099, 0.85, 6.047], [1.597, 6.34, 5.716], [4.378, 9.747, 11.692], [5.568, 4.933, 11.949], [5.415, 1.715, 12.372], [4.735, 9.194, 8.725], [2.54, 7.189, 10.663], [6.748, 2.186, 5.181], [10.086, 2.568, 11.383], [2.865, 2.581, 6.184], [6.34, 3.605, 7.291], [8.898, 7.745, 6.105], [1.711, 3.65, 5.747], [1.023, 4.974, 6.358], [5.766, 0.5, 6.947], [3.912, 6.394, 10.397], [7.902, 6.214, 11.691], [5.43, 6.338, 5.822], [4.28, 2.982, 5.544], [7.74, 3.529, 11.632], [6.027, 9.98, 8.197], [9.657, 0.68, 7.877], [6.768, 0.791, 16.474], [5.428, 6.012, 7.437], [2.886, 7.628, 7.673], [1.308, 4.886, 7.96], [4.176, 4.942, 11.121], [1.241, 6.346, 10.277], [9.919, 5.189, 6.166], [6.756, 0.031, 9.531], [1.589, 6.192, 14.335], [6.574, 5.019, 8.074], [10.076, 2.051, 8.672], [5.82, 3.424, 5.75], [1.642, 2.956, 9.96], [8.648, 2.267, 12.099], [3.02, 4.889, 12.311], [2.849, 6.153, 13.324], [6.456, 7.503, 5.393], [3.696, 1.33, 10.199], [9.989, 4.544, 9.648], [7.07, 8.876, 7.607], [2.529, 7.465, 12.303], [7.062, 4.916, 11.242], [6.634, 4.903, 9.664], [8.14, 7.703, 12.394], [4.254, 0.88, 11.692], [8.148, 10.174, 10.327], [3.097, 2.569, 7.783], [2.08, 8.963, 5.587], [1.762, 10.338, 6.418], [2.645, 7.499, 6.069], [8.332, 1.097, 7.067], [2.472, 10.2, 7.861], [7.482, 9.965, 5.247], [10.321, 6.966, 8.117], [2.464, 8.653, 10.021], [4.007, 6.961, 5.379], [0.432, 5.724, 9.039], [8.232, 8.761, 11.124], [2.395, 1.121, 5.663], [9.303, 10.176, 9.128], [4.041, 3.854, 9.959], [0.201, 0.15, 6.747], [9.241, 6.435, 6.996], [7.943, 5.784, 7.687], [0.039, 3.001, 9.905], [3.154, 8.936, 8.595], [8.254, 0.839, 11.44], [3.113, 2.632, 9.417], [5.884, 4.93, 5.095], [5.551, 4.206, 19.889], [5.553, 7.707, 19.882], [8.078, 0.713, 20.083], [0.088, 7.701, 17.83], [8.076, 7.711, 20.08], [4.294, 0.707, 21.466], [10.499, 0.714, 17.721], [9.544, 4.209, 21.478], [2.824, 7.704, 20.073], [6.646, 9.474, 18.268], [6.789, 6.249, 18.077], [0.304, 0.72, 19.885], [1.145, 4.062, 16.393], [1.324, 9.228, 14.303], [4.296, 4.205, 21.472], [8.064, 2.332, 15.585], [2.518, 9.578, 16.223], [5.584, 2.459, 21.846], [9.534, 7.675, 13.259], [0.3, 4.207, 19.895], [9.544, 7.71, 21.467], [7.946, 6.103, 16.445], [10.273, 4.063, 17.81], [3.145, 2.453, 21.901], [9.26, 7.762, 15.98], [4.016, 8.953, 14.721], [0.336, 9.462, 21.829], [6.456, 8.162, 16.067], [1.713, 9.458, 20.362], [0.302, 7.706, 19.884], [2.828, 0.71, 20.076], [3.146, 9.455, 21.887], [1.336, 7.708, 16.214], [5.138, 0.621, 17.664], [2.728, 2.504, 16.71], [3.563, 4.121, 15.741], [8.395, 5.965, 21.9], [9.548, 0.711, 21.47], [5.555, 0.717, 19.887], [1.708, 2.457, 20.375], [1.522, 6.015, 18.2], [5.584, 9.458, 21.834], [1.318, 2.429, 18.284], [6.96, 5.959, 20.371], [3.005, 9.443, 13.129], [8.076, 4.21, 20.092], [8.67, 4.235, 16.199], [3.146, 5.96, 21.898], [5.367, 7.733, 17.8], [6.963, 9.462, 20.37], [6.24, 2.879, 15.023], [3.086, 0.926, 12.955], [7.962, 9.564, 16.633], [4.078, 9.411, 17.593], [4.293, 7.704, 21.462], [1.708, 5.954, 20.374], [8.397, 9.46, 21.898], [2.367, 5.755, 16.337], [0.335, 5.962, 21.846], [6.96, 2.461, 20.377], [1.428, 9.449, 18.126], [8.703, 2.195, 13.713], [9.362, 9.418, 18.064], [1.476, 0.816, 16.312], [4.127, 2.264, 18.069], [6.601, 5.883, 15.006], [9.482, 5.974, 17.923], [9.226, 2.333, 17.752], [8.396, 2.46, 21.906], [5.584, 5.958, 21.838], [0.336, 2.457, 21.849], [2.825, 4.206, 20.089], [4.268, 6.366, 14.072], [5.254, 4.545, 14.769], [5.75, 7.432, 14.507], [4.007, 6.663, 16.95], [0.216, 7.83, 14.57], [6.835, 8.06, 13.296], [5.0, 1.545, 14.262], [3.938, 0.938, 15.892], [9.224, 0.48, 15.994]]}, "structure_after_r2SCAN": {"cell_angstrom": [10.5, 10.5, 27.0], "elements": "Si Si O O O O O Si O O Si O O O Si O O O Si O O Si Si O O O O Si O O O O Si O Si O Si O Si O O O O O Si O Si Si Si O O Si Si O O O O O O Si O O O O O Si O Si Si O Si O O O O Hf O Hf Hf Hf O O O O O O Hf Hf Hf O O O Hf Hf Hf O O O O O Hf O O O O Hf Hf O O Hf O Hf O O O Hf Hf O O O Hf Hf O O Hf O Hf Hf O Hf O Hf O O O O O O O O O O O O O Mg Al O Al O Mg O O", "tags": "000111010100000011001001000110110001111011011111100000000101101100010110222122122112112112122112112122221111222212121212121111222122111111112222111111111", "positions_angstrom": [[7.484, 8.54, 6.059], [7.099, 0.85, 6.047], [1.597, 6.34, 5.716], [4.323, 9.68, 11.572], [5.48, 4.899, 11.933], [5.498, 1.573, 12.281], [4.735, 9.194, 8.725], [2.5, 7.192, 10.594], [6.748, 2.186, 5.181], [10.051, 2.584, 11.375], [2.865, 2.581, 6.184], [6.34, 3.605, 7.291], [8.898, 7.745, 6.105], [1.711, 3.65, 5.747], [1.023, 4.974, 6.358], [5.766, 0.5, 6.947], [3.892, 6.422, 10.36], [7.808, 6.171, 11.667], [5.43, 6.338, 5.822], [4.28, 2.982, 5.544], [7.659, 3.477, 11.546], [6.027, 9.98, 8.197], [9.657, 0.68, 7.877], [6.529, 0.828, 16.22], [5.428, 6.012, 7.437], [2.886, 7.628, 7.673], [1.308, 4.886, 7.96], [4.109, 4.955, 11.067], [1.223, 6.316, 10.25], [9.919, 5.189, 6.166], [6.749, 0.086, 9.504], [1.383, 6.194, 14.155], [6.574, 5.019, 8.074], [10.076, 2.051, 8.672], [5.82, 3.424, 5.75], [1.642, 2.908, 9.98], [8.603, 2.252, 12.041], [2.902, 4.887, 12.198], [2.675, 6.151, 13.197], [6.456, 7.503, 5.393], [3.758, 1.312, 10.098], [9.976, 4.526, 9.63], [7.07, 8.876, 7.607], [2.418, 7.48, 12.212], [6.978, 4.874, 11.223], [6.571, 4.895, 9.653], [7.987, 7.701, 12.277], [4.304, 0.816, 11.574], [8.128, 10.166, 10.28], [3.097, 2.569, 7.783], [2.08, 8.963, 5.587], [1.762, 10.338, 6.418], [2.645, 7.499, 6.069], [8.332, 1.097, 7.067], [2.472, 10.2, 7.861], [7.482, 9.965, 5.247], [10.321, 6.966, 8.117], [2.396, 8.664, 9.985], [4.007, 6.961, 5.379], [0.407, 5.706, 9.021], [8.119, 8.711, 10.986], [2.395, 1.121, 5.663], [9.301, 10.16, 9.107], [4.008, 3.868, 9.914], [0.201, 0.15, 6.747], [9.241, 6.435, 6.996], [7.943, 5.784, 7.687], [0.04, 2.993, 9.902], [3.154, 8.936, 8.595], [8.288, 0.788, 11.426], [3.106, 2.62, 9.399], [5.884, 4.93, 5.095], [5.285, 4.273, 19.655], [5.287, 7.774, 19.648], [7.812, 0.78, 19.849], [-0.156, 7.76, 17.608], [7.809, 7.778, 19.846], [4.028, 0.773, 21.232], [10.271, 0.77, 17.493], [9.278, 4.276, 21.244], [2.558, 7.77, 19.839], [6.406, 9.546, 18.041], [6.537, 6.298, 17.864], [0.038, 0.786, 19.65], [0.905, 4.117, 16.169], [1.178, 9.286, 14.098], [4.029, 4.271, 21.237], [7.872, 2.392, 15.454], [2.305, 9.633, 16.026], [5.318, 2.525, 21.612], [9.382, 7.711, 13.125], [0.034, 4.274, 19.661], [9.278, 7.777, 21.233], [7.714, 6.176, 16.25], [10.028, 4.14, 17.58], [2.879, 2.519, 21.666], [9.041, 7.835, 15.794], [3.876, 8.955, 14.534], [0.07, 9.528, 21.595], [6.251, 8.196, 15.872], [1.446, 9.524, 20.128], [0.036, 7.772, 19.65], [2.562, 0.777, 19.841], [2.879, 9.521, 21.653], [1.116, 7.752, 15.998], [4.909, 0.673, 17.435], [2.498, 2.549, 16.478], [3.343, 4.163, 15.533], [8.128, 6.032, 21.665], [9.282, 0.778, 21.235], [5.289, 0.784, 19.653], [1.442, 2.524, 20.14], [1.261, 6.06, 17.977], [5.318, 9.525, 21.599], [1.068, 2.485, 18.045], [6.694, 6.026, 20.137], [2.878, 9.486, 12.954], [7.81, 4.277, 19.858], [8.452, 4.32, 16.014], [2.88, 6.026, 21.663], [5.132, 7.791, 17.584], [6.697, 9.528, 20.136], [6.067, 2.958, 14.867], [3.098, 0.959, 12.787], [7.743, 9.612, 16.429], [3.848, 9.469, 17.392], [4.027, 7.771, 21.227], [1.442, 6.021, 20.14], [8.131, 9.527, 21.664], [2.148, 5.787, 16.142], [0.068, 6.028, 21.611], [6.694, 2.528, 20.142], [1.187, 9.507, 17.889], [8.625, 2.244, 13.648], [9.123, 9.477, 17.869], [1.251, 0.858, 16.082], [3.891, 2.316, 17.829], [6.399, 5.934, 14.806], [9.231, 6.05, 17.73], [8.976, 2.393, 17.513], [8.13, 2.526, 21.671], [5.318, 6.025, 21.604], [0.07, 2.523, 21.614], [2.558, 4.273, 19.855], [4.072, 6.383, 13.958], [5.059, 4.587, 14.585], [5.534, 7.489, 14.322], [3.765, 6.711, 16.78], [0.067, 7.892, 14.391], [6.665, 8.086, 13.129], [4.917, 1.532, 14.131], [3.718, 0.961, 15.68], [9.011, 0.515, 15.801]]}, "run_times": ["melt and quench of 2 cells with the learned potential PET-MAD, 64 runs (153 atoms): 1,910 to 5,342 s each on 4 vCPUs (AMD EPYC, Intel Xeon).", "r²SCAN relaxation, 128 runs (153 atoms): 105 to 599 s each on 16 vCPUs (AMD EPYC, Intel Xeon).", "HSE06 single point, 3 runs (153 atoms): 315 to 392 s each on 16 vCPUs (AMD EPYC)."]}